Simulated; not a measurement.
{"material": "Ti₃SiC₂ on GaN(000-1)", "family": "contacts to nitride semiconductors", "design": {"semiconductor": "GaN", "face": "(000-1)", "contact": "Ti3SiC2"}, "name": "Ti₃SiC₂ on GaN(000-1)", "semiconductor": "GaN", "semiconductor_face": "(000-1)", "contact": "Ti3SiC2", "contact_structure": "MAX phase", "contact_space_group": "P6_3/mmc", "spin": "none, so any magnetic order is left out", "terminating_element": null, "segregated_element": null, "method": "Periodic cells of alternating semiconductor and contact, each with two interfaces and its own orientation of the contact, which takes the strain. The learned potential PET-MAD chose each cell's endings and arrangement. Our DFT code then relaxed all but the semiconductor's middle in r²SCAN (PAW, 480 eV). A barrier joins r²SCAN's Fermi level to the bulk's HSE06 band edges through the electrostatic potential in that middle, with spin–orbit coupling in the valence edge. It is the named face's, and the interface energy is the mean of that face's and the opposite one's. The interface energy is against the bulk semiconductor and the strained contact, whose strain energy is the learned potential's, at the chemical potentials given, which are in the middle of any range that is left free, and against the pure element for any added atoms. That with no reservoir has each cell at the potentials that favour it least, of those that the two crystals allow. A relaxation has settled once its forces are under 0.12 eV/Å and the next step promises under 0.03 eV, or once they are under 0.35 eV/Å and two steps have gained under 0.03 eV.", "check_against_measurements": {"summary": "This method failed its comparison with measurements on such contacts. Against published electron barriers of 13 contacts on GaN and AlN, it was 1.16 eV off (root mean square), though studies of n-type and p-type layers differ by more than that among themselves. Within one study, the difference between two contacts was 1.00 eV off, which is worse than the 0.42 eV of predicting none. AlGaN₂, BN, most compounds and interface energies are unchecked. That comparison came before the search was made to favour stoichiometric faces, and a rerun of most of its cases was still worse than predicting none. The calculated gaps of GaN and AlN are 3.15 and 5.61 eV, against a measured 3.43 (Liu et al., MRS Proceedings) and 6.02 (Physical Review B 82, 075208, 2010). So these values are this method's, and aren't known to be a real contact's.", "properties": {}}, "notes": ["on this polar face the barrier is rough, as the potential's slope in the semiconductor's middle is followed in a straight line to the face", "every interface is clean and at 0 K; the search lets the outer 3 to 4 Å of each crystal mix, which for a reactive metal can take up most or all of the contact, as that may be only 11 Å thick", "the search is short and can miss the lowest arrangement, and the barriers have no image lowering or band bending", "the k-mesh is shifted to leave out the zone's centre, so states at a band's very edge aren't sampled; a negative barrier means that the Fermi level lies in the band, and its size is rough", "VASP supplied the band edges' small steps from the k-mesh to the true extrema, and the spin–orbit shift", "in choosing the cells, any more or less N than a stoichiometric face has was priced at whichever end of the semiconductor's range of chemical potentials favours it least", "the search could add or remove outer atoms, so the element that meets the contact needn't be the one that usually ends this face"], "caution": "Some of these results are doubtful; see the notes after them.", "electron_barrier_eV": 0.28, "hole_barrier_eV": 2.87, "hse06_band_gap_eV": 3.15, "interface_energy_J_per_m2": -1.78, "interface_energy_with_no_reservoir_J_per_m2": 1.37, "values_are": "means over the cells", "cells_without_a_result": 0, "barrier_standard_error_eV": 0.27, "barrier_standard_error_is": "from the 0.27 eV by which such a contact's cells usually scatter", "chemical_potentials_against_the_elements_eV": {"Ga": -0.65, "N": -0.65, "Ti": -0.65, "Si": -1.95, "C": -0.97}, "cells": [{"contact_face": "(0001)", "contact_strains_percent": [4.0, 4.0], "area_angstrom2": 26.4, "formula": "C18Ga24N27Si6Ti29", "electron_barrier_eV": 0.28, "hole_barrier_eV": 2.87, "interface_energy_J_per_m2": -1.78, "rough_electron_barrier_at_the_opposite_face_eV": 1.16, "depth_of_the_deepest_atom_whose_bonding_differs_from_the_bulks_angstrom": 5.2, "k_mesh": [6, 6, 1], "largest_force_eV_per_angstrom": 0.071, "relaxation_settled": true, "thickest_mixed_layer_angstrom": 0.9, "contact_atoms": 53, "contact_atoms_over_3.6_angstrom_from_the_semiconductors": 39, "structure_from_the_learned_potential": {"lattice_angstrom": [[4.783, 2.761, 0.0], [-4.783, 2.761, 0.0], [-4.213, 1.242, 47.696]], "species": ["Ti", "Ti", "Ti", "C", "C", "C", "Ti", "Ti", "Ti", "N", "N", "N", "Ti", "Ti", "N", "N", "Ga", "Ga", "N", "Ga", "Ga", "Ga", "Ga", "N", "N", "N", "Ga", "Ga", "Ga", "N", "N", "N", "Ga", "Ga", "Ga", "N", "N", "N", "Ga", "Ga", "Ga", "N", "N", "N", "Ga", "Ga", "Ga", "N", "N", "N", "Ga", "Ga", "Ga", "N", "N", "N", "Ga", "Ga", "Ga", "N", "N", "N", "Ti", "Ti", "Ti", "C", "C", "C", "Ti", "Ti", "Ti", "C", "C", "C", "Ti", "Ti", "Ti", "Si", "Si", "Si", "Ti", "Ti", "Ti", "C", "C", "C", "Ti", "Ti", "Ti", "C", "C", "C", "Ti", "Ti", "Ti", "Si", "Si", "Si", "Ti", "Ti", "Ti", "C", "C", "C"], "cartesian_positions_angstrom": [[-3.753, 1.516, -15.493], [-0.568, 1.519, -15.493], [2.598, 1.503, -15.478], [1.021, 2.432, -14.259], [-0.578, -0.333, -14.269], [-2.166, 2.431, -14.259], [-2.134, 0.603, -13.168], [-0.545, 3.377, -13.168], [0.974, 0.564, -13.144], [-3.64, 1.422, -11.797], [-0.591, 1.667, -11.794], [2.405, 1.394, -11.691], [-2.193, 2.385, -10.9], [0.966, 2.438, -10.898], [-2.442, 2.245, -8.973], [0.716, 2.292, -8.971], [-4.039, 3.195, -8.559], [-2.531, 0.488, -7.865], [4.132, 2.39, -7.67], [-0.849, 3.096, -7.868], [-1.546, 2.73, -5.546], [-0.066, -0.038, -5.551], [1.592, 2.815, -5.542], [-3.214, 3.666, -4.985], [3.206, 3.679, -4.837], [0.007, 3.698, -4.836], [-3.188, 3.682, -2.917], [3.188, 3.682, -2.917], [0.0, 3.682, -2.917], [-1.594, 2.761, -2.277], [0.0, 0.0, -2.277], [1.594, 2.761, -2.277], [-1.594, 2.761, -0.32], [0.0, 0.0, -0.32], [1.594, 2.761, -0.32], [-3.188, 3.682, 0.32], [3.188, 3.682, 0.32], [0.0, 3.682, 0.32], [-3.188, 3.682, 2.277], [3.188, 3.682, 2.277], [0.0, 3.682, 2.277], [-1.594, 2.761, 2.917], [0.0, 0.0, 2.917], [1.594, 2.761, 2.917], [-1.593, 2.764, 4.86], [0.001, 0.003, 4.86], [1.595, 2.764, 4.86], [-3.188, 3.684, 5.512], [3.189, 3.684, 5.512], [0.0, 3.684, 5.512], [3.189, 3.686, 7.449], [0.0, 3.686, 7.449], [1.594, 0.924, 7.448], [-1.594, 2.765, 8.107], [4.782, 2.765, 8.107], [1.594, 2.765, 8.107], [-1.592, 2.766, 10.03], [0.002, 0.005, 10.03], [1.596, 2.766, 10.03], [0.001, 3.686, 10.692], [-1.593, 0.925, 10.691], [-3.187, 3.686, 10.692], [-0.002, 3.681, 12.682], [3.186, 3.681, 12.68], [-3.191, 3.681, 12.682], [1.591, 4.6, 13.627], [-0.002, 1.839, 13.627], [-1.597, 4.599, 13.627], [1.594, 2.763, 14.977], [-0.01, 5.524, 14.977], [-1.599, 2.754, 14.977], [-0.004, 3.678, 16.199], [-3.192, 3.678, 16.199], [3.185, 3.679, 16.202], [-1.598, 4.579, 17.278], [0.015, 1.849, 17.28], [1.572, 4.61, 17.278], [-0.172, 5.611, 19.258], [1.752, 2.85, 19.258], [-1.603, 2.567, 19.258], [-1.601, 4.579, 21.237], [0.009, 1.847, 21.237], [1.569, 4.608, 21.234], [-0.008, 3.676, 22.304], [-3.196, 3.677, 22.304], [3.182, 3.676, 22.303], [-0.007, 5.516, 23.565], [1.592, 2.764, 23.564], [-1.608, 2.746, 23.565], [-1.603, 4.595, 24.829], [-0.007, 1.834, 24.829], [1.587, 4.597, 24.832], [-0.026, 3.665, 25.889], [-3.196, 3.696, 25.895], [3.198, 3.665, 25.898], [0.155, 5.41, 27.875], [1.577, 2.946, 27.875], [-1.768, 2.658, 27.874], [-0.022, 3.665, 29.867], [-3.192, 3.695, 29.853], [3.201, 3.667, 29.851], [-1.601, 4.595, 30.91], [-0.005, 1.831, 30.91], [1.59, 4.595, 30.91]]}, "structure_relaxed_in_r2scan": {"lattice_angstrom": [[4.783, 2.761, 0.0], [-4.783, 2.761, 0.0], [-4.189, 1.259, 47.698]], "species": ["Ti", "Ti", "Ti", "C", "C", "C", "Ti", "Ti", "Ti", "N", "N", "N", "Ti", "Ti", "N", "N", "Ga", "Ga", "N", "Ga", "Ga", "Ga", "Ga", "N", "N", "N", "Ga", "Ga", "Ga", "N", "N", "N", "Ga", "Ga", "Ga", "N", "N", "N", "Ga", "Ga", "Ga", "N", "N", "N", "Ga", "Ga", "Ga", "N", "N", "N", "Ga", "Ga", "Ga", "N", "N", "N", "Ga", "Ga", "Ga", "N", "N", "N", "Ti", "Ti", "Ti", "C", "C", "C", "Ti", "Ti", "Ti", "C", "C", "C", "Ti", "Ti", "Ti", "Si", "Si", "Si", "Ti", "Ti", "Ti", "C", "C", "C", "Ti", "Ti", "Ti", "C", "C", "C", "Ti", "Ti", "Ti", "Si", "Si", "Si", "Ti", "Ti", "Ti", "C", "C", "C"], "cartesian_positions_angstrom": [[-3.792, 1.496, -15.434], [-0.6, 1.491, -15.434], [2.579, 1.489, -15.432], [0.991, 2.412, -14.219], [-0.605, -0.347, -14.215], [-2.2, 2.41, -14.22], [-2.172, 0.555, -13.123], [-0.604, 3.369, -13.113], [0.958, 0.55, -13.116], [-3.659, 1.403, -11.764], [-0.612, 1.656, -11.76], [2.421, 1.393, -11.718], [-2.215, 2.382, -10.891], [0.963, 2.41, -10.892], [-2.398, 2.272, -8.931], [0.766, 2.315, -8.932], [-4.007, 3.213, -8.545], [-2.5, 0.504, -7.867], [4.139, 2.392, -7.677], [-0.816, 3.109, -7.868], [-1.549, 2.728, -5.552], [-0.075, -0.042, -5.552], [1.587, 2.818, -5.552], [-3.214, 3.668, -4.982], [3.202, 3.677, -4.824], [0.002, 3.697, -4.824], [-3.188, 3.682, -2.917], [3.188, 3.682, -2.917], [0.0, 3.682, -2.917], [-1.594, 2.761, -2.277], [0.0, 0.0, -2.277], [1.594, 2.761, -2.277], [-1.594, 2.761, -0.32], [0.0, 0.0, -0.32], [1.594, 2.761, -0.32], [-3.188, 3.682, 0.32], [3.188, 3.682, 0.32], [0.0, 3.682, 0.32], [-3.188, 3.682, 2.277], [3.188, 3.682, 2.277], [0.0, 3.682, 2.277], [-1.594, 2.761, 2.917], [0.0, 0.0, 2.917], [1.594, 2.761, 2.917], [-1.595, 2.762, 4.865], [-0.001, 0.001, 4.865], [1.593, 2.762, 4.865], [-3.189, 3.683, 5.505], [3.188, 3.683, 5.505], [-0.001, 3.683, 5.505], [3.187, 3.684, 7.453], [-0.002, 3.684, 7.453], [1.592, 0.923, 7.453], [-1.596, 2.764, 8.09], [4.781, 2.764, 8.09], [1.592, 2.764, 8.09], [-1.597, 2.765, 10.041], [-0.002, 0.003, 10.041], [1.591, 2.765, 10.041], [-0.003, 3.685, 10.672], [-1.597, 0.924, 10.672], [-3.191, 3.685, 10.672], [-0.004, 3.681, 12.697], [3.184, 3.683, 12.695], [-3.192, 3.682, 12.697], [1.588, 4.602, 13.645], [-0.003, 1.841, 13.645], [-1.598, 4.6, 13.644], [1.592, 2.762, 14.974], [-0.007, 5.524, 14.973], [-1.599, 2.758, 14.974], [-0.005, 3.684, 16.22], [-3.193, 3.684, 16.22], [3.184, 3.683, 16.204], [-1.599, 4.594, 17.277], [0.004, 1.85, 17.277], [1.581, 4.611, 17.278], [-0.162, 5.614, 19.277], [1.745, 2.847, 19.275], [-1.598, 2.576, 19.278], [-1.601, 4.585, 21.256], [0.004, 1.843, 21.258], [1.576, 4.605, 21.253], [-0.007, 3.679, 22.322], [-3.195, 3.678, 22.322], [3.182, 3.678, 22.338], [-0.008, 5.518, 23.594], [1.593, 2.766, 23.594], [-1.607, 2.747, 23.594], [-1.602, 4.598, 24.863], [-0.007, 1.836, 24.863], [1.586, 4.598, 24.848], [-0.017, 3.673, 25.93], [-3.197, 3.69, 25.93], [3.192, 3.671, 25.934], [0.14, 5.431, 27.914], [1.584, 2.93, 27.914], [-1.757, 2.669, 27.916], [-0.017, 3.668, 29.922], [-3.2, 3.682, 29.922], [3.185, 3.668, 29.921], [-1.602, 4.591, 30.96], [-0.01, 1.834, 30.962], [1.581, 4.591, 30.975]]}}], "notes_on_the_results": {"notes": ["in cell 1 the two interfaces together hold much more N than the semiconductor's formula gives, as the search could add and remove atoms; a real contact with less N to draw on could have another barrier", "at electron barriers under 0.29 eV the Fermi level is inside r²SCAN's own conduction band, whose electrons may hold the barrier up", "a negative interface energy may mean that the two crystals gain by reacting, or may come from where a free chemical potential was put in its range. The barrier is that of the arrangements found, and another search could give a different one", "the search could add or remove atoms at the chemical potentials given, as if from a reservoir, and the interface energy includes what that gained; had the two crystals been their only source, with pure elements left over, the same cells would give 1.37 J/m², or less if those elements reacted in turn"]}, "run_times": ["structure search with the learned potential PET-MAD, 2 runs (104 to 212 atoms): 804 to 1,315 s each on 16 vCPUs (AMD EPYC).", "r²SCAN relaxation in our DFT code (104 atoms): 282 s on 16 vCPUs (AMD EPYC).", "r²SCAN single point in our DFT code (104 atoms): 337 s on 16 vCPUs (AMD EPYC)."]}